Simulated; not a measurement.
{"formula": "LaAgAl2Si", "space_group": "I4mm", "property": "relaxed structure and formation energy", "method": {"name": "r²SCAN", "program": "dft", "known_error": "On alloys and other crystals with few anions or none in our tests, it missed measured formation enthalpies by 0.05 eV per atom and volumes by 1.5% on average. Its competing phases and elements may have used one too. Put on one zero, their energies agreed within 0.13 meV per atom in nine of ten, but about one magnetic run in fifty ended in another state."}, "notes": ["A learned potential took the relaxation's first steps, and DFT finished it. No distortion of lower symmetry was looked for, except any that an order of spins or orbitals brings, so the crystal may be unstable against one.", "The hull is built from a list of measured and predicted phases of these elements, in the same method. Most of those were relaxed by a learned potential and then loosely by DFT, which in a few left the potential's cell as it was.", "In our tests the cohesive energies of 22 transition metals missed by 0.4 eV per atom on average, and a compound carries its elements' errors in proportion.", "The states at the Fermi level are averaged over about 0.1 eV.", "The formation energy is relative to double hcp La, fcc Ag, fcc Al and diamond Si.", "Our list of phases has no other structure of this formula, so none was compared."], "values": {"formation_energy_eV_per_atom": -0.49, "energy_above_hull_meV_per_atom": 0, "cohesive_energy_eV_per_atom": 4.22, "band_gap_eV": 0.0, "states_at_fermi_level_per_eV_per_atom": 0.35, "unenhanced_sommerfeld_coefficient_mJ_per_K2_per_mol_of_atoms": 0.82, "density_g_per_cm3": 5.42, "volume_Å3_per_atom": 20.17, "magnetic_order": "none", "dimensions_of_bonding": 3, "is_polar": true, "nearest_neighbours_Å": {"Ag–Si": 2.51, "Ag–Al": 2.58, "La–Si": 3.22}, "neighbours": {"La": "4 Si at 3.22 Å, 4 Ag at 3.36 Å and 8 Al (4 at 3.37 and 4 at 3.57 Å)", "Ag": "1 Si at 2.51 Å, 4 Al at 2.58 Å and 4 La at 3.36 Å", "Al": "2 Ag at 2.58 Å, 2 Si at 2.63 Å, 4 Al at 3.04 Å and 4 La (2 at 3.37 and 2 at 3.57 Å) [distorted cuboctahedron]", "Si": "1 Ag at 2.51 Å, 4 Al at 2.63 Å and 4 La at 3.22 Å"}, "lowest_mixture_of_other_formulas": [{"formula": "LaAg2Al4Si", "space_group": "P4/nmm", "share_of_atoms": 0.48, "formation_energy_eV_per_atom": -0.341, "structure_is_by_analogy": true}, {"formula": "LaAlSi", "space_group": "I4_1md", "share_of_atoms": 0.3, "formation_energy_eV_per_atom": -0.745, "structure_is_from": "the Materials Project"}, {"formula": "LaAg2Al3", "space_group": "P6/mmm", "share_of_atoms": 0.12, "formation_energy_eV_per_atom": -0.414, "structure_is_from": "Alexandria"}, {"formula": "LaAg2Si2", "space_group": "I4/mmm", "share_of_atoms": 0.1, "formation_energy_eV_per_atom": -0.491, "structure_is_from": "the Materials Project"}], "energy_above_that_mixture_meV_per_atom": -4}, "structure": {"cell": {"a": 4.299, "c": 10.912}, "sites": [["La", "2a", 0, 0, 0], ["Ag", "2a", 0, 0, 0.3686], ["Al", "4b", 0, 0.5, 0.2383], ["Si", "2a", 0, 0, 0.5986]], "relaxed_in": "r²SCAN", "before_relaxation": {"source": "a guess, made by putting other elements into another crystal's structure, and relaxing or resizing it with learned potentials", "space_group": "I4mm", "cell": {"a": 4.282, "c": 10.86}, "sites": [["La", "2a", 0, 0, 0], ["Ag", "2a", 0, 0, 0.3677], ["Al", "4b", 0, 0.5, 0.239], ["Si", "2a", 0, 0, 0.6]]}}, "notes_on_the_results": {"notes": ["The relaxed crystal is itself among the listed phases, one built by analogy with a form of LaPtAl₂Si.", "No lower state came from starting with parallel or opposed spins."]}, "run_times": {"relaxation_and_ground_state": ["The learned potential PET-MAD, first guess at the structure, which DFT may not use (5 atoms): 13 s on 4 vCPUs (Intel Xeon).", "r²SCAN single point, 10 runs: from 8 s (5 atoms, 400 k-points, light settings) to 31 s (10 atoms, 200 k-points, spin-polarised, light settings) on 4 vCPUs (AMD EPYC), summing to 2.4 min.", "r²SCAN single point (10 atoms, 256 k-points, spin-polarised, light settings): 17 s on 16 vCPUs (AMD EPYC).", "r²SCAN relaxation, 2 runs (5 atoms): 17 s (400 k-points, 5 steps) and 18 s (864 k-points, 3 steps) on 4 vCPUs (AMD EPYC).", "r²SCAN single point with band energies (5 atoms, 512 k-points, bands at 199 k-points): 17 s on 4 vCPUs (AMD EPYC).", "Together these used 18 vCPU-minutes."]}}